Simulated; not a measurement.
{"formula": "Ac4N2Te2Se", "space_group": "C2/m", "property": "spin–orbit splittings at the band edges", "method": {"name": "r²SCAN with spin–orbit coupling", "program": "dft", "known_error": "In our tests on 11 semiconductors with no atom heavier than tellurium, r²SCAN's split-off energies were typically 5% under the measured ones (in Carrier and Wei, arXiv:cond-mat/0403409), while its gaps are usually too narrow, and its spin splittings have had only one test against measurement (Sakano et al., arXiv:1205.3005)."}, "notes": ["The bands, and so the gap, were made self-consistent with spin–orbit coupling, with no atom moved.", "The crystal has an inversion, which with time reversal keeps every level twofold, so no band's spins are split.", "Coordinates of k are in the reciprocal axes of the conventional cell.", "The remaining notes are on the crystal's structure and ground state.", "Without spin–orbit coupling, a narrow gap in r²SCAN+rVV10 of a compound of Sb, Te, Hg or Tl can be too wide as well as too narrow."], "values": {"r²SCAN_gap_without_the_coupling_eV": 1.19, "r²SCAN_gap_with_the_coupling_eV": 1.09, "valence_top_at": "Γ", "conduction_bottom_at": "zone-boundary point k = (1, 0, 0)", "valence_spin_splitting_meV": 0, "valence_spin_splitting_coefficient_α_eV_Å": 0, "conduction_spin_splitting_meV": 0, "conduction_spin_splitting_coefficient_α_eV_Å": 0}, "structure": {"cell": {"a": 16.642, "b": 4.323, "c": 8.002, "beta": 110.07}, "sites": [["Ac", "4i", 0.2122, 0, 0.1584], ["Ac", "4i", 0.4607, 0, 0.241], ["N", "4i", 0.3266, 0, 0.022], ["Te", "4i", 0.1301, 0, 0.5347], ["Se", "2a", 0, 0, 0]], "relaxed_in": "r²SCAN+rVV10", "starting_structure": "a calculated one from the Alexandria database"}, "ground_state": {"method": "r²SCAN+rVV10", "program": "dft", "energy_above_hull_meV_per_atom": 4, "magnetic_order": "none"}, "notes_on_the_results": {"notes": ["Without the coupling, neither edge is a threefold level that lies clear of the other bands, so no split-off energy is given."]}, "run_times": {"this_property": ["r²SCAN single point, 2 runs (9 atoms): 22 s (36 k-points) and 68 s (160 k-points) on 4 vCPUs (Intel Xeon).", "r²SCAN single point with band energies, 2 runs (9 atoms, 36 k-points): 27 s (bands at 10 k-points) and 68 s (bands at 85 k-points) on 4 vCPUs (Intel Xeon).", "r²SCAN+SOC single point with band energies (9 atoms, 36 k-points, with a search for the band edges over many further k-points): 9.7 min on 16 vCPUs (Intel Xeon).", "Together these used 2.8 vCPU-hours."]}}